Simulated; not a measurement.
{"title": "Co-reactant's ligand exchange, on α-cristobalite SiO₂(101) with 4.9 single silanols per nm²: first Zr(NMe₂)₄ binds at O–H and loses NMe₂ as HNMe₂; and in this step NH₃ replaces the grafted group's NMe₂ with NH₂, releasing HNMe₂", "sort": "co-reactant's ligand exchange", "process": "Steps of this sort occur in a co-reactant's half-cycle of atomic layer deposition. These molecules and this surface are one of many combinations that were calculated for comparison, and need not be a working process.", "equation": "O–Zr(NMe₂)₃* + NH₃ → O–Zr(NH₂)(NMe₂)₂* + HNMe₂", "notation": "A star marks what is bound to the surface. The atoms before a grafted atom count the surface's hydrogens that its ligands have taken, and it may be bonded to more. NMe₂ is dimethylamido.", "surface": "α-cristobalite SiO₂(101) with 4.9 single silanols per nm², carrying the product of O–H* + Zr(NMe₂)₄ → O–Zr(NMe₂)₃* + HNMe₂. Its Zr atom is bonded to one O and one OH of the face's own", "molecules": ["Zr(NMe₂)₄, tetrakis(dimethylamido)zirconium (TDMAZ)", "NH₃, ammonia", "HNMe₂, dimethylamine"], "series": [{"series": "on several surfaces: first Zr(NMe₂)₄ binds at X–H and loses NMe₂ as HNMe₂; and in this step NH₃ replaces the grafted group's NMe₂ with NH₂, releasing HNMe₂", "what_changes": "the surface", "here": "α-cristobalite SiO₂(101) with 4.9 single silanols per nm²"}, {"series": "on α-cristobalite SiO₂(101) with 4.9 single silanols per nm²: first M(NMe₂)₄ binds at O–H and loses NMe₂ as HNMe₂; and in this step NH₃ replaces the grafted group's NMe₂ with NH₂, releasing HNMe₂", "what_changes": "the central atom M", "here": "Zr"}, {"series": "on α-cristobalite SiO₂(101) with 4.9 single silanols per nm²: first ZrL₄ binds at O–H and loses L as HL; and in this step NH₃ replaces the grafted group's L with NH₂, releasing HL", "what_changes": "the ligand L", "here": "NMe₂"}, {"series": "on α-cristobalite SiO₂(101) with 4.9 single silanols per nm²: first a precursor of Zr binds at O–H and loses NMe₂ as HNMe₂; and in this step NH₃ replaces the grafted group's NMe₂ with NH₂, releasing HNMe₂", "what_changes": "the rest of the precursor", "here": "Zr(NMe₂)₄"}, {"series": "on α-cristobalite SiO₂(101) with 4.9 single silanols per nm²: first Zr(NMe₂)₄ binds at O–H and loses NMe₂ as HNMe₂; and in this step HY replaces the grafted group's NMe₂ with Y, releasing HNMe₂", "what_changes": "the molecule HY", "here": "NH₃"}], "method": {"slab": "The slab was cut from the bulk crystal, with two sheets of tetrahedra. Its lowest layers are held at the bulk's places, and their cut bonds are capped with H. Its top was annealed with the learned potential PET-MAD-S 1.6, and r²SCAN+rVV10 then chose among several forms. The cell has r²SCAN+rVV10's own lattice constants. For this record DFT relaxed all but the 40 held atoms of the slab's 139 (ZrSi₃₂C₆H₃₃N₃O₆₄), in a periodic cell of 12.86 by 12.86 Å at 99° (1.63 nm²) that is 25 Å high.", "dft": "Plane-wave PAW DFT in our DFT code, with a cutoff of 540 eV (around which the plane waves fade out), the Γ point alone, Gaussian smearing of 0.01 eV and a dipole correction. Each gas is one molecule in a box, at the same cutoff. Structures were converged on r²SCAN+rVV10's own forces, to 0.03 eV/Å unless a doubt says otherwise, by our optimiser, in which a learned potential only chooses the next point. Each energy is then a single point with a search for lower electronic states, magnetic ones included. The values in HSE06-D3(BJ), rev-vdW-DF2, RPBE and ωB97M-V are such single points on r²SCAN+rVV10's structures, and not those methods' own minima or saddles. RPBE has no dispersion term, so can put a state that dispersion binds, as it does a large adsorbed molecule, far too high.", "search": "Paths were searched with the potential PET-MAD (PET-MAD-S 1.6, learned from r²SCAN without spin), with D3(BJ) added. From 8 choices of reacting atoms it relaxed 197 poses with the bonds half made, tried to climb from 31 of them to saddles, and drove the bonds from 20 other starts, and found 20 paths, repeats included. The choices were of these sorts: at the grafted Zr, with the molecule's hydrogen going straight to the NMe₂; at the grafted Zr, with the molecule's proton passed on by an OH bonded to one Si; at the grafted Zr, with the molecule's proton passed on by an OH bonded to one Si and one Zr. A second learned potential made 144 further searches for saddles and relaxed 200 poses of the adsorbed gas. 6 of the lowest paths were then tried in DFT. The record gives one that runs downhill from the gas if there is one, and otherwise the lowest, preferring those without side reactions. Each saddle has a negative curvature in DFT, and was followed down on both sides. A lower path, or another reaction altogether, may exist. Any barrier between the gas and the path's start wasn't searched for in DFT.", "clusters": "A value “on a cluster” is the slab's in ωB97M-V, plus the named method's less ωB97M-V's on C3H20N4O2SiZr, which is cut from each structure around the reacting atoms, with H on its 7 cut bonds. A gas is its own cluster. Those runs are our DFT code's, all-electron and scalar-relativistic, with the functionals in x2c-TZVPPall with added diffuse functions, and with no counterpoise correction. CCSD(T) is on restricted Hartree–Fock orbitals, with a frozen core and frozen natural orbitals, in x2c-TZVPPall, and MP2 adds the step to x2c-QZVPPall with diffuse functions, without extrapolating. Whatever the cluster leaves out, such as most of a molecule's binding by dispersion, stays the hybrid's. As a test of the cut, the change from r²SCAN+rVV10 to ωB97M-V in the barrier differs by 0.02 eV between cluster and slab, or 2% of that value.", "zero_point_terms": "They are harmonic, from the vibrations of 19 atoms at and around the reacting bonds, with all the others held. Each is for r²SCAN+rVV10's own states, and needn't suit a method whose value is between others.", "warnings": "The optimiser's points go through the program's interface for dynamics, which can warn of a trajectory's energy whenever the search jumps to an unrelated structure. A real change of electronic state at a given structure shows against its single point, and is then listed as a doubt."}, "known_errors": ["This sort of step missed our check against measurements. Against 4 measured apparent activation energies, of silanes with silica's OH and of water with Al–CH₃, with zero-point terms added, r²SCAN+rVV10 was off by 0.27 eV on average (31% of their mean size), and too low in 2. On the same structures the error was 0.26 eV (30%) in HSE06-D3(BJ), 0.28 eV (33%) in rev-vdW-DF2, 0.48 eV (56%) in RPBE. Of 5 differences over 0.3 eV between those cases, r²SCAN+rVV10 had the right sign in 3, and was off by 0.45 eV (55%) on average. One reference was measured in supercritical CO₂, and one is our slope through two measured rates. No barrier of a metal precursor, or on a nitride, was checked. As a rough test of energies, one molecule's ligand exchanges in r²SCAN+rVV10 released this share of a whole cycle's measured heat, which includes the film's condensation: 72% for Al₂O₃.", "In 97 random steps of this kind, searched with one potential, a second search with twice the tries found a path more than 0.1 eV lower, or one with no barrier, in 16, where barriers averaged 0.9 eV. Three slower ones hadn't ended, and neither search can find a mechanism that wasn't among its routes.", "On our structures, mostly of non-metals, VASP's single points repeated 133 of r²SCAN+rVV10's barriers to 0.008 eV on average (1% of their mean size), and 159 reaction energies to 0.012 eV (1%). A finer k-mesh moved such values by under 0.01 eV on average (under 1%), and by 0.17 eV at most.", "Energies are electronic ones, extrapolated to no smearing, with no zero-point, thermal or entropy terms and no spin–orbit coupling. They hold for this slab and coverage, and the slab's size wasn't varied for this case."], "doubts": ["Some of these results are doubtful; see the notes after them."], "reacting_bonds": {"site_and_mechanism": "at the grafted Zr, with the molecule's hydrogen going straight to the NMe₂", "bonds_to_form": ["H141–N132", "Zr112–N140"], "bonds_to_break": ["N140–H141"], "bonds_free_to_break_or_stay": ["Zr112–N132"]}, "outcome": "One saddle was found on the path.", "values": [{"quantity": "barrier", "definition": "The energy of the saddle less that of the path's start.", "eV": {"r²SCAN+rVV10": 1.09, "CCSD(T) on a cluster": 1.21, "HSE06-D3(BJ)": 1.15, "rev-vdW-DF2": 1.09, "RPBE": 1.25, "ωB97M-V": 1.2}, "agreement": "The slab's 4 methods with dispersion span 0.11 eV, or 10% of r²SCAN+rVV10's value.", "zero_point_term_to_add_eV": {"r²SCAN+rVV10": -0.12}}, {"quantity": "saddle's energy from the gas", "definition": "The energy of the saddle less that of the reactants apart. It's negative where the saddle lies below the gas's level.", "eV": {"r²SCAN+rVV10": 0.33, "CCSD(T) on a cluster": 0.42, "HSE06-D3(BJ)": 0.51, "rev-vdW-DF2": 0.46, "RPBE": 1.22, "ωB97M-V": 0.43}, "agreement": "The slab's 4 methods with dispersion agree on the sign, and span 0.18 eV, or 55% of r²SCAN+rVV10's value. RPBE, without dispersion, has the same sign as r²SCAN+rVV10.", "zero_point_term_to_add_eV": {"r²SCAN+rVV10": 0.0}}, {"quantity": "reverse barrier, with further reactions", "definition": "The energy of the saddle less that of the path's end. It isn't that of the equation as written, since other bonds have changed too (in the path's end, H108–N140 formed).", "eV": {"r²SCAN+rVV10": 2.24, "CCSD(T) on a cluster": 2.43, "HSE06-D3(BJ)": 2.29, "rev-vdW-DF2": 2.17, "RPBE": 2.19, "ωB97M-V": 2.44}, "agreement": "The slab's 4 methods with dispersion span 0.27 eV, or 12% of r²SCAN+rVV10's value.", "zero_point_term_to_add_eV": {"r²SCAN+rVV10": -0.21}}, {"quantity": "adsorption energy", "definition": "The energy of the path's start less that of the reactants apart. It's negative where the gas binds, before it reacts. Only places near the reacting sites were searched.", "eV": {"r²SCAN+rVV10": -0.76, "CCSD(T) on a cluster": -0.79, "HSE06-D3(BJ)": -0.64, "rev-vdW-DF2": -0.63, "RPBE": -0.02, "ωB97M-V": -0.76}, "agreement": "The slab's 4 methods with dispersion agree on the sign, and span 0.13 eV, or 17% of r²SCAN+rVV10's value.", "zero_point_term_to_add_eV": {"r²SCAN+rVV10": 0.13}}, {"quantity": "reaction energy, with further reactions", "definition": "The energy of the products apart less that of the reactants apart. It's negative where the step releases energy. The surface after was relaxed from this path's end, and may not be in its lowest form. It isn't that of the equation as written, since other bonds have changed too (in the surface after the step, H108–N140 formed).", "eV": {"r²SCAN+rVV10": -1.02, "CCSD(T) on a cluster": -0.96, "HSE06-D3(BJ)": -0.97, "rev-vdW-DF2": -0.94, "RPBE": -1.07, "ωB97M-V": -1.0}, "agreement": "The slab's 4 methods with dispersion agree on the sign, and span 0.08 eV, or 8% of r²SCAN+rVV10's value. RPBE, without dispersion, has the same sign as r²SCAN+rVV10.", "zero_point_term_to_add_eV": {"r²SCAN+rVV10": 0.14}}, {"quantity": "reaction energy to the lowest product found", "definition": "The same equation's energy, to the lowest product of a separate search over sites and conformers, which a learned potential proposed and DFT relaxed. No path to that product was calculated. This case's series take this value. Its route or site, before it relaxed: at the grafted Zr, with the molecule's proton passed on by an OH bonded to one Si. In it O105 is bonded to H141 and Si82; Zr112 is bonded to O98, N132, N114, N140 and O104; N140 is bonded to H142, H143 and Zr112; H141 is bonded to O105.", "eV": {"r²SCAN+rVV10": -0.03, "HSE06-D3(BJ)": -0.04, "rev-vdW-DF2": -0.02, "RPBE": -0.36, "ωB97M-V": -0.03}, "agreement": "The slab's 4 methods with dispersion agree on the sign, and span 0.02 eV."}, {"quantity": "reaction energy before anything leaves, with further reactions", "definition": "The energy of the path's end less that of the reactants apart. It isn't that of the equation as written, since other bonds have changed too (in the path's end, H108–N140 formed).", "eV": {"r²SCAN+rVV10": -1.91, "CCSD(T) on a cluster": -2.01, "HSE06-D3(BJ)": -1.78, "rev-vdW-DF2": -1.7, "RPBE": -0.97, "ωB97M-V": -2.0}, "agreement": "The slab's 4 methods with dispersion agree on the sign, and span 0.30 eV, or 16% of r²SCAN+rVV10's value. RPBE, without dispersion, has the same sign as r²SCAN+rVV10.", "zero_point_term_to_add_eV": {"r²SCAN+rVV10": 0.22}}, {"quantity": "desorption energy of what leaves, with further reactions", "definition": "The energy of the products apart less that of the path's end. It includes the surface's relaxation afterwards, and no barrier to it was searched for. It isn't that of the equation as written, since other bonds have changed too (in the surface after the step, H108–N140 formed; in the path's end, H108–N140 formed).", "eV": {"r²SCAN+rVV10": 0.89, "CCSD(T) on a cluster": 1.05, "HSE06-D3(BJ)": 0.81, "rev-vdW-DF2": 0.76, "RPBE": -0.1, "ωB97M-V": 1.01}, "agreement": "The slab's 4 methods with dispersion agree on the sign, and span 0.25 eV, or 28% of r²SCAN+rVV10's value. RPBE, without dispersion, has the opposite sign to r²SCAN+rVV10.", "zero_point_term_to_add_eV": {"r²SCAN+rVV10": -0.08}}], "rate_constants": {"about": "log₁₀ of rates in s⁻¹ over one saddle at one site, by harmonic transition-state theory. Each takes its method's energies, and r²SCAN+rVV10's quantum vibrations of the atoms that the zero-point terms cover, with those under 50 cm⁻¹ raised to that. The spread is that of the methods with dispersion. It isn't the whole error, since tunnelling, other paths, anharmonic motion and the other atoms' entropy are left out. None is given where a barrier is too low for the theory, or from a molecule that the method binds by under 3kT. They haven't been checked against measurements, and aren't rates of growth or etching.", "tables": [{"of": "From the gas over the saddle. It's for a free site and an ideal gas at 1 Torr, and holds while adsorbed molecules mostly desorb again. None is given where they would mostly fill the site.", "rates": [{"celsius": 100, "log10_per_second": {"r²SCAN+rVV10": -2.7, "CCSD(T) on a cluster": -4.0, "HSE06-D3(BJ)": -5.2, "rev-vdW-DF2": -4.6, "RPBE": -14.8, "ωB97M-V": -4.2}, "spread_in_decades": 2.5}, {"celsius": 200, "log10_per_second": {"r²SCAN+rVV10": -1.9, "CCSD(T) on a cluster": -2.9, "HSE06-D3(BJ)": -3.8, "rev-vdW-DF2": -3.3, "RPBE": -11.4, "ωB97M-V": -3.0}, "spread_in_decades": 1.9}, {"celsius": 300, "log10_per_second": {"r²SCAN+rVV10": -1.3, "CCSD(T) on a cluster": -2.1, "HSE06-D3(BJ)": -2.9, "rev-vdW-DF2": -2.4, "RPBE": -9.1, "ωB97M-V": -2.2}, "spread_in_decades": 1.6}, {"celsius": 400, "log10_per_second": {"r²SCAN+rVV10": -0.8, "CCSD(T) on a cluster": -1.5, "HSE06-D3(BJ)": -2.2, "rev-vdW-DF2": -1.8, "RPBE": -7.5, "ωB97M-V": -1.6}, "spread_in_decades": 1.4}]}, {"of": "From the path's start over the saddle. The molecule can desorb instead, so this doesn't rank gases by how readily they react.", "rates": [{"celsius": 100, "log10_per_second": {"r²SCAN+rVV10": -1.0, "CCSD(T) on a cluster": -2.7, "HSE06-D3(BJ)": -1.9, "rev-vdW-DF2": -1.1, "RPBE": null, "ωB97M-V": -2.5}, "spread_in_decades": 1.7}, {"celsius": 200, "log10_per_second": {"r²SCAN+rVV10": 1.7, "CCSD(T) on a cluster": 0.4, "HSE06-D3(BJ)": 1.0, "rev-vdW-DF2": 1.7, "RPBE": null, "ωB97M-V": 0.6}, "spread_in_decades": 1.3}, {"celsius": 300, "log10_per_second": {"r²SCAN+rVV10": 3.5, "CCSD(T) on a cluster": 2.4, "HSE06-D3(BJ)": 2.9, "rev-vdW-DF2": 3.5, "RPBE": null, "ωB97M-V": 2.6}, "spread_in_decades": 1.1}, {"celsius": 400, "log10_per_second": {"r²SCAN+rVV10": 4.8, "CCSD(T) on a cluster": 3.8, "HSE06-D3(BJ)": 4.3, "rev-vdW-DF2": 4.8, "RPBE": null, "ωB97M-V": 4.0}, "spread_in_decades": 1.0}]}]}, "states": {"about": "All of these are r²SCAN+rVV10's, unless a key names another method. An atom's number is its place in the cell, and a bonded neighbour is any atom within about 1.3 times the sum of the covalent radii, which at a saddle can be a mere contact. Energies count from the surface before the step, with any arriving gas far away. An imaginary wavenumber is from DFT's curvature along a direction that the optimiser's model gave, so its size is a lower limit. Stiff vibrations are the harmonic ones above 1300 cm⁻¹, of the atoms around the reacting bonds alone. A slab's gap and edges are those of the whole thin slab at its k-points, surface states and underside included, so they aren't the material's own. Where a molecule has no bound empty level, its LUMO is a state of its box. The dipole is the whole cell's, and is positive where its positive end is on top.", "in_order": [{"state": "the surface before the step", "is": "a minimum", "lengths_Å": {"Zr112–N132": 2.04}, "bonded_neighbours_Å": {"Zr112": "O98 2.01, O104 2.57, N132 2.04, N114 2.05, N123 2.15", "N132": "C133 1.44, C131 1.45, Zr112 2.04"}, "bader_charges_e": {"Zr112": 2.47, "N132": -1.24}, "gap_eV": {"r²SCAN+rVV10": 3.81, "HSE06-D3(BJ)": 4.58}, "band_edges_from_the_vacuum_eV": {"r²SCAN+rVV10": {"highest_filled": -4.99, "lowest_empty": -1.18}, "HSE06-D3(BJ)": {"highest_filled": -5.61, "lowest_empty": -1.03}}, "dipole_e_Å": 0.34}, {"state": "the arriving gas", "is": "a molecule of NH₃", "lengths_Å": {"N140–H141": 1.01}, "stiff_vibrations_per_cm": [1670, 1671, 3475, 3592, 3594], "bonded_neighbours_Å": {"N140": "H143 1.01, H141 1.01, H142 1.01", "H141": "N140 1.01"}, "bader_charges_e": {"N140": -1.05, "H141": 0.35}, "homo_lumo_gap_eV": {"r²SCAN+rVV10": 6.23, "HSE06-D3(BJ)": 6.76}}, {"state": "the path's start", "is": "a minimum", "energy_eV": -0.76, "lengths_Å": {"H141–N132": 3.05, "Zr112–N140": 2.43, "N140–H141": 1.01, "Zr112–N132": 2.05}, "bonded_neighbours_Å": {"Zr112": "N132 2.05, N114 2.11, N123 2.19, N140 2.43, O98 2.08, O104 2.53", "N132": "C133 1.45, C131 1.45, Zr112 2.05", "N140": "H143 1.01, H141 1.01, H142 1.02, Zr112 2.43", "H141": "N140 1.01"}, "bader_charges_e": {"Zr112": 2.52, "N132": -1.23, "N140": -1.15, "H141": 0.39, "sum over the atoms from the gas": 0.06}, "gap_eV": {"r²SCAN+rVV10": 3.48, "HSE06-D3(BJ)": 4.23}, "dipole_e_Å": 0.27}, {"state": "the saddle", "is": "a saddle", "energy_eV": 0.33, "lengths_Å": {"H141–N132": 1.3, "Zr112–N140": 2.26, "N140–H141": 1.36, "Zr112–N132": 2.26}, "angles_deg": {"N140–H141–N132": 148, "Zr112–N132–H141": 71, "H141–N140–Zr112": 70, "N132–Zr112–N140": 69}, "imaginary_wavenumber_per_cm": 1342, "bonded_neighbours_Å": {"Zr112": "O98 2.08, O104 2.43, N114 2.10, N123 2.12, N132 2.26, N140 2.26, H141 2.21, C124 2.71", "N132": "H141 1.30, C133 1.46, C131 1.46, Zr112 2.26", "N140": "H143 1.01, H142 1.01, H141 1.36, Zr112 2.26", "H141": "N132 1.30, N140 1.36, Zr112 2.21"}, "bader_charges_e": {"Zr112": 2.54, "N132": -1.23, "N140": -1.28, "H141": 0.47}, "gap_eV": {"r²SCAN+rVV10": 3.58, "HSE06-D3(BJ)": 4.36}, "dipole_e_Å": 0.33}, {"state": "the path's end", "is": "a minimum", "energy_eV": -1.91, "lengths_Å": {"H141–N132": 1.02, "Zr112–N140": 2.46, "N140–H141": 2.69, "Zr112–N132": 2.54}, "bonded_neighbours_Å": {"Zr112": "O104 2.01, O98 2.07, N114 2.08, N123 2.17, N140 2.46, N132 2.54", "N132": "H141 1.02, C133 1.47, C131 1.48, Zr112 2.54", "N140": "H143 1.01, H142 1.02, H108 1.03, Zr112 2.46", "H141": "N132 1.02"}, "bader_charges_e": {"Zr112": 2.59, "N132": -1.08, "N140": -1.16, "H141": 0.37}, "gap_eV": {"r²SCAN+rVV10": 3.54, "HSE06-D3(BJ)": 4.47}, "dipole_e_Å": 0.75, "other_bonds_since_the_reactants": "H108–N140 formed, and O104–H108 parted"}, {"state": "the surface after the step", "is": "a minimum", "lengths_Å": {"Zr112–N140": 2.42}, "stiff_vibrations_per_cm": [1648, 1678, 3333, 3509, 3577], "bonded_neighbours_Å": {"Zr112": "O104 1.98, O98 2.03, N114 2.06, N123 2.15, N140 2.42", "N140": "H143 1.01, H142 1.01, H108 1.03, Zr112 2.42"}, "bader_charges_e": {"Zr112": 2.55, "N140": -1.17}, "gap_eV": {"r²SCAN+rVV10": 3.76, "HSE06-D3(BJ)": 4.67}, "band_edges_from_the_vacuum_eV": {"r²SCAN+rVV10": {"highest_filled": -4.9, "lowest_empty": -1.15}, "HSE06-D3(BJ)": {"highest_filled": -5.53, "lowest_empty": -0.86}}, "dipole_e_Å": 0.59, "other_bonds_since_the_reactants": "H108–N140 formed, and O104–H108 parted"}, {"state": "the leaving gas", "is": "a molecule of C₂H₇N", "lengths_Å": {"H141–N132": 1.01}, "bonded_neighbours_Å": {"N132": "H141 1.01, C131 1.45, C133 1.45", "H141": "N132 1.01"}, "bader_charges_e": {"N132": -1.03, "H141": 0.34}, "homo_lumo_gap_eV": {"r²SCAN+rVV10": 5.15, "HSE06-D3(BJ)": 5.6}}]}, "structures": {"about": "Positions in Å of the reacting groups and the atoms that hold them, with the vacuum along +z. The slab is periodic in its plane, so two bonded atoms may be printed a cell apart. The minima and saddles are r²SCAN+rVV10's.", "the path's start": "O98 1.55 11.36 13.80; O104 4.64 11.73 14.22; H108 5.35 11.41 14.77; Zr112 2.53 11.63 15.61; N114 3.96 11.23 17.11; N123 2.68 13.81 15.78; C124 2.13 14.33 17.03; C131 -0.47 10.96 16.19; N132 0.85 11.26 16.73; C133 0.81 11.25 18.18; H134 -0.45 10.97 15.10; H135 -0.82 9.98 16.53; H136 -1.21 11.70 16.53; H137 1.78 11.51 18.60; H138 0.07 11.98 18.56; H139 0.51 10.27 18.57; N140 2.88 9.27 15.16; H141 2.12 8.73 15.58; H142 2.79 9.14 14.16; H143 3.75 8.83 15.43", "the saddle": "O98 1.51 11.36 13.84; O104 4.63 11.59 14.17; H108 4.93 10.67 14.27; Zr112 2.65 11.54 15.57; N114 3.96 11.15 17.17; N123 2.85 13.66 15.64; C124 2.10 13.86 16.88; C131 -0.28 10.15 16.02; N132 1.00 10.44 16.65; C133 0.84 10.54 18.10; H134 -0.14 9.87 14.98; H135 -0.79 9.32 16.53; H136 -0.95 11.02 16.05; H137 1.78 10.81 18.58; H138 0.10 11.31 18.36; H139 0.48 9.60 18.53; N140 2.85 9.31 15.30; H141 1.84 9.57 16.17; H142 2.52 8.90 14.44; H143 3.61 8.73 15.64", "the path's end": "O98 1.62 11.30 13.80; O104 4.61 11.71 14.24; H108 3.60 8.85 14.78; Zr112 2.95 11.58 15.37; N114 3.80 11.00 17.18; N123 2.76 13.71 15.76; C124 2.30 14.10 17.09; C131 -0.39 12.27 15.86; N132 0.61 11.28 16.32; C133 0.36 10.89 17.71; H134 -0.23 12.47 14.81; H135 -1.41 11.91 16.02; H136 -0.26 13.20 16.42; H137 1.01 10.07 17.99; H138 0.58 11.74 18.37; H139 -0.68 10.59 17.87; N140 2.74 9.14 15.25; H141 0.45 10.46 15.73; H142 1.98 8.79 14.66; H143 2.72 8.61 16.11"}, "notes_on_the_results": {"doubts": ["The prepared surface is metastable. In r²SCAN+rVV10 the step before also gave a product 0.29 eV lower, in which a further proton or ligand had moved.", "By the path's end, H108–N140 formed, and O104–H108 parted too. The equation doesn't show that, and the energies include it.", "One of the potential's lowest adsorbed complexes reacted as DFT relaxed it, by this step or another, so there may be a way with no barrier, or a deeper well before the saddle."]}, "run_times": ["search for the lowest product with the learned potential PET-MAD and D3(BJ), 2 runs (143 to 149 atoms): 990 to 1,215 s each on 16 vCPUs (AMD EPYC).", "first guesses at the step's saddles with the learned potential PET-MAD and D3(BJ), 2 runs (143 to 149 atoms): 627 to 653 s each on 16 vCPUs (AMD EPYC).", "relaxations with a learned potential, and not DFT, 3 runs (133 to 143 atoms): 39 to 58 s each on one shared H100.", "checks of the proposed structures with the learned potential PET-MAD and D3(BJ), 3 runs (143 to 149 atoms): 53 to 543 s each on 8 vCPUs (AMD EPYC).", "r²SCAN+rVV10 relaxation in our DFT code, with the learned potential PET-MAD choosing the steps, 15 runs (112 to 143 atoms): 32 to 412 s each on 16 vCPUs (AMD EPYC, AMD EPYC 9755, Intel Xeon).", "r²SCAN+rVV10 single point in our DFT code, with a search for lower electronic states, 18 runs (112 to 143 atoms): 43 to 301 s each on 16 vCPUs (AMD EPYC, Intel Xeon).", "r²SCAN+rVV10 relaxation of a molecule in our DFT code, with the learned potential PET-MAD choosing the steps (37 atoms): 56 s on 16 vCPUs (AMD EPYC).", "r²SCAN+rVV10 single point of a molecule in our DFT code, with a search for lower electronic states (37 atoms): 48 s on 16 vCPUs (AMD EPYC).", "search for the step's paths with the learned potential PET-MAD and D3(BJ) (143 atoms): 6,467 s on 16 vCPUs (AMD EPYC).", "searches for saddles and their ends with a learned potential, and not DFT, 3 runs (143 atoms): 18 to 388 s each on one shared H100.", "turning groups about their bonds, with no energies: 3 s on 4 vCPUs (AMD EPYC).", "r²SCAN+rVV10 relaxation of a molecule in our DFT code, with the learned potential PET-MAD choosing the steps, 3 runs (4 to 10 atoms): 14 to 27 s each on 8 vCPUs (AMD EPYC, Intel Xeon).", "r²SCAN+rVV10 single point of a molecule in our DFT code, with a search for lower electronic states, 3 runs (4 to 10 atoms): 18 to 59 s each on 8 vCPUs (AMD EPYC, Intel Xeon).", "r²SCAN+rVV10 search for saddles and their ends in our DFT code, with the learned potential PET-MAD choosing the steps (143 atoms): 3,816 s on 16 vCPUs (Intel Xeon).", "rev-vdW-DF2 single point in our DFT code, with a search for lower electronic states, 2 runs (133 to 139 atoms): 55 to 70 s each on 16 vCPUs (AMD EPYC, Intel Xeon).", "RPBE single point in our DFT code, with a search for lower electronic states, 2 runs (133 to 139 atoms): 40 to 44 s each on 16 vCPUs (AMD EPYC, Intel Xeon).", "HSE06-D3(BJ) single point in our DFT code, with a search for lower electronic states (133 atoms): 246 s on 16 vCPUs (AMD EPYC).", "ωB97M-V single point in our DFT code, with a search for lower electronic states (133 atoms): 616 s on 16 vCPUs (AMD EPYC).", "rev-vdW-DF2 single point of a molecule in our DFT code, with a search for lower electronic states, 2 runs (4 to 10 atoms): 10 to 16 s each on 8 vCPUs (AMD EPYC).", "RPBE single point of a molecule in our DFT code, with a search for lower electronic states, 2 runs (4 to 10 atoms): 6 to 10 s each on 8 vCPUs (AMD EPYC).", "HSE06-D3(BJ) single point of a molecule in our DFT code, with a search for lower electronic states, 2 runs (4 to 10 atoms): 11 to 20 s each on 8 vCPUs (AMD EPYC).", "ωB97M-V single point of a molecule in our DFT code, with a search for lower electronic states, 2 runs (4 to 10 atoms): 31 to 49 s each on 8 vCPUs (AMD EPYC).", "HSE06-D3(BJ) single point in our DFT code, with a search for lower electronic states (139 atoms): 22 s on one H200.", "ωB97M-V single point in our DFT code, with a search for lower electronic states (139 atoms): 31 s on one H200.", "rev-vdW-DF2 single points on 4 structures in our DFT code, with a search for lower electronic states (143 atoms): 287 s on 16 vCPUs (Intel Xeon).", "RPBE single points on 4 structures in our DFT code, with a search for lower electronic states (143 atoms): 291 s on 16 vCPUs (Intel Xeon).", "HSE06-D3(BJ) single points on 4 structures in our DFT code, with a search for lower electronic states (143 atoms): 959 s on 16 vCPUs (AMD EPYC).", "ωB97M-V single points on 4 structures in our DFT code, with a search for lower electronic states (143 atoms): 7,137 s on 16 vCPUs (Intel Xeon).", "r²SCAN+rVV10 force constants by finite differences in our DFT code, 5 runs (133 to 143 atoms): 1,045 to 2,612 s each on 16 vCPUs (AMD EPYC, AMD EPYC 9755, Intel Xeon).", "r²SCAN+rVV10 force constants by finite differences in our DFT code, 2 runs (4 to 10 atoms): 44 to 153 s each on 8 vCPUs (AMD EPYC).", "single points of a molecule or a capped cluster in HSE06-D3(BJ), ωB97M-V, r²SCAN+rVV10, in a triple-zeta basis, in our DFT code, 7 runs (4 to 31 atoms): 3 to 108 s each on 8 vCPUs (AMD EPYC, Intel Xeon).", "CCSD(T) of a molecule or a capped cluster in a triple-zeta basis, with MP2 in a quadruple-zeta one, in our DFT code, 4 runs (27 to 31 atoms): 152 to 413 s each on 32 vCPUs (AMD EPYC 9755, Intel Xeon).", "CCSD(T) of a molecule or a capped cluster in a triple-zeta basis, with MP2 in a quadruple-zeta one, in our DFT code, 2 runs (4 to 10 atoms): 6 to 15 s each on 8 vCPUs (AMD EPYC).", "CCSD(T) of a molecule or a capped cluster in a triple-zeta basis, with MP2 in a quadruple-zeta one, in our DFT code (21 atoms): 158 s on 16 vCPUs (AMD EPYC)."]}